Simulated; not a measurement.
{"formula": "Mn4CoGaN2", "space_group": "P-6m2", "property": "altermagnetism and spin splitting", "method": {"name": "r²SCAN", "program": "dft", "known_error": "Its classing of a given order agreed with a second analysis for all 137 antiferromagnets in our tests, so it is as sure as the calculated order and structure."}, "notes": ["The remaining notes are on the crystal's structure and ground state.", "r²SCAN can give a metal moments that are too large, or that the real one lacks, and can choose the wrong order.", "r²SCAN's large moments on Mn made several metals' volumes over 5% too large in our tests."], "caution": "The crystal's structure or ground state is in some doubt; see the notes after the results.", "structure": {"cell": {"a": 2.87, "c": 12.8}, "sites": [["Mn", "2g", 0, 0, 0.3338], ["Mn", "2h", "1/3", "2/3", 0.1519], ["Co", "1a", 0, 0, 0], ["Ga", "1d", "1/3", "2/3", 0.5], ["N", "2i", "2/3", "1/3", 0.2446]], "relaxed_in": "r²SCAN", "starting_structure": "a calculated one from the Open Quantum Materials Database"}, "values": {"is_altermagnet": false, "largest_spin_moment_within_a_sphere_μB": 3.02}, "ground_state": {"method": "r²SCAN", "program": "dft", "energy_above_hull_meV_per_atom": 148, "magnetic_order": "antiferromagnetic"}, "notes_on_the_results": {"notes": ["In the calculated order, spins are opposed in 1/3 of the Co–Mn2 pairs at 2.55 Å and in 2/3 of the Mn1–Mn2 pairs at 2.86 Å. An element's sites are numbered as they come in the structure. The real crystal's pattern can be another.", "It isn't an altermagnet, since a translation takes one spin's atoms to the other's, which makes the two spins' bands the same at every k-point. None of the orders that were searched is one.", "The remaining notes are on the crystal's structure and ground state.", "In its magnetic order, a distortion shifts atoms by up to 0.08 Å, which is averaged out in the structure that is given."]}}